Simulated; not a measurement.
{"formula": "NaIn2SbO6", "space_group": "R3", "property": "effective masses", "method": {"name": "r²SCAN without spin–orbit coupling or phonons, as the bare bands' conductivity masses, averaged over each edge's carriers at 300 K", "program": "The DFT code and BoltzTraP2 26.3.1", "known_error": "We have no test on bands as narrow as its holes', whose masses depend strongly on the functional, and whose real carriers often hop as small polarons, while in our tests the electrons' masses of 12 semiconductors were 8% off HSE06's."}, "notes": ["A carrier's mass is the harmonic mean over directions.", "The distance to the next band is the least at one k-point, among the states within 0.1 eV of the edge.", "Coordinates of k are in the reciprocal axes of the conventional cell.", "The remaining notes are on the crystal's structure and ground state.", "The gap of an oxide of Zn, Cd, In or tetravalent Sn in r²SCAN is often half the real one."], "structure": {"cell": {"a": 5.46, "c": 14.678}, "sites": [["Na", "3a", 0, 0, 0], ["In", "3a", 0, 0, 0.2144], ["In", "3a", 0, 0, 0.7215], ["Sb", "3a", 0, 0, 0.5174], ["O", "9b", 0.0256, 0.3388, 0.1176], ["O", "9b", 0.0656, 0.687, 0.2736]], "relaxed_in": "r²SCAN", "starting_structure": "a calculated one from the Alexandria database"}, "values": {"electron_mass_mₑ": 0.27, "electron_masses_by_direction_mₑ": {"in the ab plane": 0.26, "along c": 0.28}, "electron_density_of_states_mass_mₑ": 0.26, "effective_density_of_conduction_states_at_300_K_per_cm3": 3.4e+18, "conduction_bottom_at": "Γ", "distance_to_the_next_conduction_band_eV": 4.4, "hole_mass_mₑ": 5.5, "hole_masses_by_direction_mₑ": {"in the ab plane": 4.8, "along c": 7.9}, "hole_density_of_states_mass_mₑ": 15, "effective_density_of_valence_states_at_300_K_per_cm3": 1.4e+21, "valence_top_at": "zone-boundary point k = (0, 0.5, 1)", "distance_to_the_next_valence_band_eV": 0.04}, "ground_state": {"method": "r²SCAN", "program": "dft", "energy_above_hull_meV_per_atom": 32, "magnetic_order": "none"}, "run_times": {"this_property": ["r²SCAN single point with band energies, 3 runs (10 atoms, 98 k-points): from 16 s (bands at 74 k-points) to 19 s (bands at 85 k-points) on 4 vCPUs (Intel Xeon), summing to 52 s.", "r²SCAN single point with band energies, 3 runs (10 atoms, 98 k-points): from 11 s to 26 s (both of those: bands at 320 k-points) on 16 vCPUs (Intel Xeon), summing to 52 s.", "BoltzTraP2, band interpolation and Boltzmann transport (10 atoms, 4 bands, 496 irreducible k-points): 30 s on 4 vCPUs (Intel Xeon).", "Together these used 19 vCPU-minutes."]}}